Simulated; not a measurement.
{"material": "amorphous SiO₂/largely crystalline HfO₂ with an oxide layer of 75% Nb and 25% Be", "family": "dipole layers between amorphous silica and largely crystalline hafnia", "design": {"dopant": "Nb", "codopant": "Be", "share": 25}, "added_cations_1e14_per_cm2": {"Be": 1.81, "Nb": 5.44}, "method": "Learned potentials made this structure. NEP89 quenched the two films, and PET-MAD relaxed them, and then, with every mass set to 25 u, melted the middle of the stack at 5000 K, held it at 3200 K for 4.5 ps, cooled it to 1400 K in 9 ps and then to 100 K, and relaxed it. r²SCAN at 500 eV (PAW, Γ point, dipole correction) then relaxed it for up to 12 steps, towards 0.12 eV/Å. Atoms tagged 0 stayed where the potentials put them, and those tagged 2 moved as one body. The undoped stacks' and crystalline oxides' values were calculated beforehand in the DFT code, with the same PAW files. A threshold shift is the vacuum step of a blank, which is the same stack with a layer of HfO₂, less this stack's.", "check_against_measurements": "This method missed its check: for six elements, differences between mean shifts were 0.32 V off, where 0.25 was allowed and predicting no change gives 0.44. That supports a large change's direction, and not its size. The other quantities are unchecked. No measured shift was compared for Be. No measured shift was compared for Nb.", "limits": "There is no silicon channel, gate metal or fixed charge, and the layer was put at the interface by hand. The potentials have no explicit long-range electrostatics. PET-MAD's energies favour large dipoles more than r²SCAN's do, so it probably exaggerates differences between layers. The slab's free faces can set its gap. The melt's height is fixed by an assumed volume for each oxide, which the added thickness mostly repeats.", "note": "This is one small glass. Its step scatters from glass to glass by 0.6 to 1.2 V, depending on the layer, so only the mean of many is a prediction. A state's shares are as the DFT code divides it among the atoms, and another division would give other shares.", "zero_of_the_shifts": "The blank only adds HfO₂ to HfO₂, which should shift nothing, yet its vacuum step lies 0.26 ± 0.05 V from that of the stack with no layer, for an unknown cause. So the zero of these shifts is unsure by about that much, and those from the blank were mostly more negative than the measured ones. This layer's mean shift is negative from the blank and positive from the stack with no layer, so the calculation doesn't show which way it moves a threshold.", "threshold_shift_of_all_cells_V": {"mean": -0.161, "standard_error": 0.064, "cells": 128, "mean_from_the_stack_with_no_layer": 0.104}, "r2SCAN": {"vacuum_step_hafnia_less_silica_eV": -0.42, "slab_gap_eV": 2.645, "highest_filled_state_shares": {"Si": 0.0, "O": 0.95, "Hf": 0.05, "Nb": 0.0, "Be": 0.0}, "lowest_empty_state_shares": {"Si": 0.01, "O": 0.32, "Hf": 0.0, "Nb": 0.67, "Be": 0.0}, "threshold_shift_V": -1.108, "largest_force_left_eV_per_angstrom": 0.066, "dopants": {"Be": {"effective_coordination_number": 3.97, "oxygen_bond_angstrom": 1.632, "share_of_its_oxygens_on_Si": 0.0, "share_of_its_oxygens_on_Hf": 0.88}, "Nb": {"effective_coordination_number": 4.34, "oxygen_bond_angstrom": 1.901, "share_of_its_oxygens_on_Si": 0.36, "share_of_its_oxygens_on_Hf": 0.48}}, "Si_O_Si_bridges": 42, "oxygens_on_one_Si": 12, "O_O_bonds": 0}, "structure_from_the_learned_potentials": {"cell_angstrom": [10.5, 10.5, 29.0], "elements": "Si O O O O O O O O O Si O Si O O Si Si Si O O O O Si O O O O O Si O O Si O O O Si Si O O O O O O O O Si O Si O O Si Si Si O Si Si Si Si O O Si O O Si O O O Si O O Si O O O Hf Hf Hf O O Hf Hf O O O O Hf O O O Hf O O Hf O O O Hf O O Hf Hf Hf O Hf O O O O Hf O Hf O O O Hf Hf O O O O Hf O Hf O Hf O O O O Hf O O O O O O O Hf O O O O Hf Hf O O O Nb Nb O Nb O O Be Nb O O O Nb O O O O O Nb O O Be O", "tags": "1011111110001011000010010010010011111100010010001011111110001100110001112112111111112222111212121212212112212222211121222121221212221121112112221111111111111111111111111", "positions_angstrom": [[5.882, 4.001, 11.56], [1.604, 3.578, 8.51], [8.915, 1.588, 9.617], [2.561, 3.852, 10.82], [8.435, 5.032, 11.705], [7.916, 9.72, 9.861], [2.798, 6.057, 14.934], [5.816, 4.47, 10.012], [5.32, 10.016, 10.502], [5.848, 6.997, 8.873], [1.526, 3.075, 6.977], [8.261, 9.441, 5.246], [10.128, 1.33, 10.65], [1.726, 1.472, 6.911], [9.796, 7.134, 11.762], [0.664, 7.927, 11.575], [8.939, 3.014, 5.892], [4.393, 4.19, 6.919], [9.164, 0.213, 7.369], [5.529, 4.785, 5.86], [3.681, 1.525, 9.968], [5.599, 0.946, 6.074], [9.341, 0.075, 5.751], [0.712, 9.328, 12.376], [7.541, 5.536, 7.43], [2.897, 3.779, 6.313], [6.906, 0.098, 12.294], [0.413, 10.182, 5.489], [8.28, 0.438, 8.689], [1.895, 7.104, 12.268], [4.138, 5.215, 8.152], [7.196, 8.347, 5.878], [0.337, 2.742, 10.77], [6.498, 7.996, 11.588], [0.544, 0.254, 9.858], [10.195, 10.267, 13.233], [1.394, 9.488, 9.344], [9.581, 3.972, 14.047], [1.435, 9.415, 7.729], [3.192, 10.084, 5.841], [8.231, 4.339, 5.188], [9.694, 0.868, 12.138], [5.116, 2.912, 7.614], [6.744, 0.899, 8.404], [8.451, 6.617, 9.556], [7.1, 5.345, 5.87], [7.702, 2.66, 6.915], [7.386, 6.855, 8.374], [2.863, 9.567, 9.979], [7.171, 6.848, 5.19], [1.13, 3.918, 10.023], [4.961, 5.759, 9.431], [3.279, 2.454, 11.264], [4.666, 2.976, 11.942], [4.117, 10.489, 9.593], [9.323, 5.947, 10.754], [6.751, 9.538, 11.029], [1.708, 10.411, 6.473], [7.702, 8.119, 7.407], [9.097, 1.572, 5.1], [5.302, 6.918, 12.002], [5.882, 5.407, 12.432], [4.488, 10.1, 8.07], [6.295, 1.896, 7.212], [0.797, 8.133, 9.974], [4.624, 1.199, 14.058], [5.653, 8.899, 5.896], [4.717, 10.113, 6.461], [10.487, 3.394, 6.403], [0.187, 5.23, 10.144], [0.226, 7.069, 16.17], [4.321, 6.492, 10.737], [4.863, 6.023, 23.9], [1.803, 10.175, 17.923], [9.803, 4.051, 17.71], [6.302, 9.526, 22.373], [8.031, 9.117, 15.481], [5.802, 2.722, 17.344], [6.061, 5.244, 17.915], [1.591, 0.707, 19.707], [1.812, 7.732, 19.226], [2.52, 1.572, 12.403], [7.362, 0.893, 18.055], [1.274, 2.638, 20.311], [2.421, 6.025, 23.849], [1.051, 2.526, 22.368], [10.113, 9.525, 23.9], [5.187, 0.776, 22.082], [6.873, 6.14, 20.381], [7.544, 2.218, 16.42], [1.246, 9.369, 20.332], [10.436, 7.776, 22.085], [8.391, 1.018, 19.725], [5.188, 7.774, 22.086], [3.755, 7.954, 18.754], [10.437, 4.276, 22.084], [0.344, 0.612, 16.759], [2.421, 2.526, 23.841], [9.34, 9.953, 16.605], [8.967, 4.274, 23.477], [6.304, 2.525, 22.378], [2.558, 4.009, 19.575], [10.113, 6.025, 23.9], [5.406, 8.814, 18.21], [9.676, 2.258, 16.631], [5.187, 4.274, 22.086], [2.463, 0.773, 21.886], [2.9, 9.571, 14.2], [1.052, 6.026, 22.374], [2.421, 9.529, 23.846], [3.715, 4.273, 23.474], [7.672, 2.528, 23.856], [7.715, 4.271, 21.893], [7.46, 5.861, 14.732], [7.117, 4.402, 19.522], [5.292, 1.44, 18.874], [7.715, 0.78, 21.893], [10.272, 0.919, 18.837], [7.714, 7.775, 21.892], [4.862, 9.524, 23.897], [3.715, 0.773, 23.471], [4.537, 3.708, 19.324], [6.301, 6.024, 22.376], [2.445, 1.089, 16.123], [3.716, 7.774, 23.475], [7.672, 9.528, 23.846], [7.273, 7.832, 18.401], [2.465, 4.277, 21.887], [3.249, 1.488, 18.833], [8.966, 7.774, 23.476], [10.115, 2.524, 23.897], [10.436, 0.774, 22.082], [1.14, 7.548, 17.39], [8.604, 5.574, 18.494], [4.862, 2.522, 23.9], [6.609, 2.37, 20.214], [6.418, 8.109, 16.196], [7.406, 6.225, 16.786], [7.672, 6.026, 23.848], [8.808, 3.128, 19.229], [1.872, 5.837, 19.912], [2.464, 7.775, 21.891], [1.052, 9.525, 22.372], [8.967, 0.775, 23.476], [7.187, 0.576, 15.046], [6.894, 3.002, 14.578], [8.579, 9.513, 20.075], [8.412, 7.662, 19.903], [2.65, 0.93, 14.258], [0.866, 7.758, 14.837], [8.026, 4.501, 13.571], [7.038, 3.021, 12.192], [8.107, 4.156, 16.572], [3.138, 0.436, 17.442], [6.347, 1.464, 13.505], [9.121, 7.394, 16.199], [3.716, 4.448, 16.93], [4.419, 7.509, 13.202], [2.197, 4.475, 15.962], [1.378, 3.781, 17.823], [8.98, 9.373, 13.771], [2.231, 3.15, 14.76], [0.325, 5.414, 16.195], [4.656, 10.475, 17.389], [2.601, 7.618, 13.925], [5.764, 10.046, 19.761], [0.568, 0.492, 14.443], [4.985, 4.098, 17.76], [10.129, 7.307, 19.578]]}, "structure_after_r2SCAN": {"cell_angstrom": [10.5, 10.5, 29.0], "elements": "Si O O O O O O O O O Si O Si O O Si Si Si O O O O Si O O O O O Si O O Si O O O Si Si O O O O O O O O Si O Si O O Si Si Si O Si Si Si Si O O Si O O Si O O O Si O O Si O O O Hf Hf Hf O O Hf Hf O O O O Hf O O O Hf O O Hf O O O Hf O O Hf Hf Hf O Hf O O O O Hf O Hf O O O Hf Hf O O O O Hf O Hf O Hf O O O O Hf O O O O O O O Hf O O O O Hf Hf O O O Nb Nb O Nb O O Be Nb O O O Nb O O O O O Nb O O Be O", "tags": "1011111110001011000010010010010011111100010010001011111110001100110001112112111111112222111212121212212112212222211121222121221212221121112112221111111111111111111111111", "positions_angstrom": [[6.06, 3.988, 11.507], [1.604, 3.578, 8.51], [8.918, 1.544, 9.67], [2.586, 3.86, 10.777], [8.526, 4.988, 11.522], [7.978, 9.661, 9.749], [3.255, 6.098, 14.708], [5.979, 4.47, 9.942], [5.418, 9.983, 10.516], [5.848, 6.997, 8.873], [1.526, 3.075, 6.977], [8.261, 9.441, 5.246], [10.199, 1.342, 10.637], [1.726, 1.472, 6.911], [9.948, 7.112, 11.732], [0.846, 7.867, 11.523], [8.939, 3.014, 5.892], [4.393, 4.19, 6.919], [9.164, 0.213, 7.369], [5.529, 4.785, 5.86], [3.848, 1.563, 9.946], [5.599, 0.946, 6.074], [9.341, 0.075, 5.751], [1.016, 9.288, 12.289], [7.541, 5.536, 7.43], [2.897, 3.779, 6.313], [7.2, -0.058, 12.228], [0.413, 10.182, 5.489], [8.28, 0.438, 8.689], [2.11, 7.04, 12.141], [4.138, 5.215, 8.152], [7.196, 8.347, 5.878], [0.318, 2.796, 10.747], [6.71, 7.897, 11.421], [0.624, 0.302, 9.819], [10.573, 10.257, 13.19], [1.466, 9.514, 9.341], [10.05, 4.181, 13.7], [1.435, 9.415, 7.729], [3.192, 10.084, 5.841], [8.231, 4.339, 5.188], [9.918, 0.843, 12.155], [5.116, 2.912, 7.614], [6.744, 0.899, 8.404], [8.523, 6.676, 9.5], [7.1, 5.345, 5.87], [7.702, 2.66, 6.915], [7.386, 6.855, 8.374], [2.928, 9.622, 9.994], [7.171, 6.848, 5.19], [1.159, 3.94, 10.013], [5.022, 5.708, 9.419], [3.417, 2.529, 11.21], [4.723, 3.179, 11.87], [4.214, 10.503, 9.613], [9.418, 5.988, 10.666], [6.873, 9.458, 10.948], [1.708, 10.411, 6.473], [7.702, 8.119, 7.407], [9.097, 1.572, 5.1], [5.539, 6.852, 11.93], [6.13, 5.381, 12.402], [4.488, 10.1, 8.07], [6.295, 1.896, 7.212], [0.897, 8.132, 9.927], [5.075, 1.238, 13.882], [5.653, 8.899, 5.896], [4.717, 10.113, 6.461], [10.487, 3.394, 6.403], [0.276, 5.29, 10.052], [0.78, 6.976, 16.044], [4.447, 6.395, 10.771], [5.846, 6.136, 23.829], [2.455, 10.008, 17.832], [10.556, 4.045, 17.496], [7.285, 9.639, 22.303], [8.558, 9.07, 15.49], [6.434, 2.69, 17.152], [6.84, 5.126, 18.006], [2.366, 0.762, 19.6], [2.465, 7.861, 19.02], [2.723, 1.598, 12.345], [8.086, 0.978, 17.998], [2.139, 2.706, 20.222], [3.405, 6.138, 23.778], [2.035, 2.638, 22.297], [11.097, 9.638, 23.829], [6.17, 0.889, 22.011], [7.797, 6.256, 20.301], [8.196, 2.198, 16.315], [2.154, 9.45, 20.278], [11.419, 7.888, 22.015], [9.154, 1.163, 19.639], [6.172, 7.887, 22.016], [4.408, 7.88, 18.527], [11.421, 4.389, 22.013], [0.952, 0.508, 16.724], [3.405, 2.639, 23.771], [9.915, 9.888, 16.581], [9.951, 4.387, 23.406], [7.288, 2.638, 22.308], [3.237, 4.213, 19.567], [11.097, 6.138, 23.829], [6.026, 8.804, 18.031], [10.374, 2.216, 16.532], [6.171, 4.387, 22.015], [3.446, 0.886, 21.816], [3.294, 9.611, 13.987], [2.036, 6.139, 22.303], [3.405, 9.642, 23.776], [4.699, 4.386, 23.404], [8.656, 2.641, 23.785], [8.699, 4.384, 21.822], [7.867, 5.786, 14.664], [8.105, 4.479, 19.511], [5.983, 1.444, 18.729], [8.698, 0.894, 21.822], [11.027, 0.928, 18.756], [8.698, 7.888, 21.821], [5.846, 9.637, 23.827], [4.699, 0.886, 23.401], [5.053, 3.621, 19.13], [7.285, 6.137, 22.305], [2.965, 1.006, 16.03], [4.7, 7.886, 23.405], [8.655, 9.642, 23.776], [7.941, 7.864, 18.258], [3.449, 4.39, 21.817], [3.957, 1.334, 18.602], [9.95, 7.888, 23.405], [11.099, 2.637, 23.826], [11.419, 0.888, 22.011], [1.772, 7.35, 17.236], [9.417, 5.584, 18.314], [5.846, 2.636, 23.83], [7.4, 2.485, 20.081], [6.952, 8.008, 16.108], [8.004, 6.154, 16.7], [8.656, 6.139, 23.778], [9.724, 3.192, 19.174], [2.515, 6.045, 19.97], [3.448, 7.888, 21.821], [2.036, 9.638, 22.301], [9.951, 0.888, 23.406], [7.66, 0.489, 15.024], [7.615, 2.864, 14.434], [9.082, 9.666, 19.979], [9.097, 7.82, 19.762], [3.067, 0.95, 14.15], [1.31, 7.826, 14.757], [8.391, 4.479, 13.44], [7.157, 2.924, 12.099], [8.762, 4.114, 16.465], [3.796, 0.326, 17.291], [6.832, 1.334, 13.459], [9.675, 7.303, 16.088], [4.551, 4.567, 16.668], [4.76, 7.588, 13.104], [2.946, 4.539, 15.85], [2.158, 3.987, 17.741], [9.402, 9.322, 13.755], [2.896, 3.143, 14.718], [0.928, 5.334, 15.96], [5.335, 10.43, 17.135], [2.93, 7.651, 13.724], [6.337, 10.09, 19.547], [1.0, 0.492, 14.344], [5.685, 4.065, 17.683], [10.818, 7.616, 19.392]]}, "run_times": ["melt and quench of 2 cells with the learned potential PET-MAD, 64 runs (169 atoms): 3,645 to 6,798 s each on 4 vCPUs (AMD EPYC).", "r²SCAN relaxation, 128 runs (169 atoms): 113 to 1,267 s each on 16 vCPUs (AMD EPYC, Intel Xeon).", "HSE06 single point, 4 runs (169 atoms): 490 to 841 s each on 16 vCPUs (AMD EPYC, Intel Xeon)."]}